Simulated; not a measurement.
{"series": "Guests put into the same voids of amorphous Ti₄₂C₁₇N₄₁, in which only the guest changes", "guest": "V", "host": "amorphous Ti₄₂C₁₇N₄₁", "what": "One extra V atom, put in turn into each cell's roomiest void and the roomiest that lies 4.5 Å or more from that, and the lowest way that was found out of the place in which it comes to rest. That can be the site of a host atom, which it has pushed away. These are single hops, often uphill or with neighbours moving too, and not a path across the film.", "method": "Plane-wave PAW DFT in our DFT code, in neutral cells at the host's own lattice, with a Gaussian smearing of 0.1 eV and no vibrational terms. r²SCAN relaxed the atoms to about 0.025 eV/Å, and ran climbing-image elastic bands to 0.06, at the one k-point (¼, ¼, ¼) and without the program's default test that a top has only one unstable direction. Its energies are single points with a search for lower electronic states, on a shifted 2×2×2 mesh, with a smooth cutoff centred on 510 eV, and are extrapolated to no smearing. PBEsol and RPBE have the same structures, scaled to the host's volume in that functional, with no relaxation or search of their own, so a very low barrier can come out negative. They start from r²SCAN's state, or for a foreign guest from V to Ni afresh, with a moment on it.", "search": "The learned potential PET-MAD-S 1.6 let the guest fall, up to six times, to any lower state that it found within 2 Å or behind a barrier under 0.3 eV. It then pulled it in up to 16 directions until it rested in a well 2 Å or more away, and relaxed up to six of those paths. r²SCAN ran up to four of the lowest. From r²SCAN's start, another learned potential then made bands to up to 32 points around the guest, and r²SCAN ran up to three of the lowest. Where r²SCAN met a lower start, both searches proposed again from there, for up to six rounds in all. r²SCAN's lowest band from the last start that moves the guest 1.8 Å or more is given, with any that ends in a well preferred. In 1 of the voids a like guest's result pointed to a much lower path or site, so its path, or its whole structure with this guest in its place, was tried too, with more rounds from any lower start. ", "definitions": "The solution energy is the cell's with the guest, less the host's and that of an atom of the guest's element. Where the host relaxed to a lower state once the guest was taken out, that state is the reference (host_settled_by_eV). The barrier is the path's top over its start, and the top over the element is the sum of those two. Any settling of the glass along the path counts in its top and end. An element's reference is its crystal, relaxed in each functional: body-centred cubic V. A rate is (kT/h) exp(−barrier/kT), with that prefactor assumed, for a guest that is already at the start. It ignores the hop back, and so is no rate of diffusion. Neighbours lie within 0.45 Å of the sum of the two covalent radii. Charges and volumes are Bader's, and are null where the program warned of unstable basins at or beside the guest, and for Be, whose charges proved erratic. Moments are Hirshfeld's, and in a host that is otherwise no magnet a small one on the cell alone may be an artefact. atoms_near lists those within 3.6 Å of the guest, by their x, y and z from it in Å. band is at the one k-point, and gives each image's distance of the guest from its start in Å, and its energy in eV. Of the other bands, an unfinished one was usually stopped as too high, so its top is no saddle, and one to no well ends under 0.05 eV below its top. band's_warnings are the program's own codes. estimated_change_at_a_relaxed_volume_eV comes from the pressures and the bulk modulus, and isn't included in any value.", "lab_check": "This missed its check. It rests on three loose measurements of Cu's activation energy, with a mark of 25% on average. The last probably includes the energy of solution, and our mean top over the element is 58% under it. We found no value that we could use for amorphous Ta–N, Ta–Si–N, Ti–Si–N, W–N or a carbide. In 32 scored cases in metallic glasses the same barrier was on average 53% off, and too low in all. So these single hops' barriers and rates shouldn't be taken for those of long-range diffusion. No solution energy was checked.", "known_errors": "Sites differ, so in nitrides and carbides a case's mean solution energy has a standard error of about 0.24 eV (34% of its typical size), and its mean barrier one of 0.23 eV (18%). In other hosts those are 0.16 eV (26%) and 0.18 eV (16%). A missed path leaves a barrier too high, and a missed site leaves a solution energy too high and usually its barrier too low. A settling of the glass that no run exposed counts as binding, and leaves a solution energy too low. The later rounds of the search lowered the first round's top by over 0.1 eV in 161 of 791 voids. In 5% of hops the motion across the top is chiefly the host's, so the barrier of the guest's own step may differ. In 15 cases, a search twice as hard from another seed moved 90 solution energies by a mean of 0.24 eV (31% of their mean size): 22 down and 14 up by over 0.1 eV, and at worst by 2.0. It moved 88 barriers by a mean of 0.29 eV (22% of their mean size): 22 down and 24 up by over 0.1 eV, and at worst by 2.5. It moved those 15 cases' mean barriers by a mean of 0.16 eV (12% of their mean size). Going from the one k-point to the mesh moved 1309 barriers of voids and vacancies by a mean of 0.05 eV (5% of their mean size), and a 3×3×3 mesh then moved 16 voids' barriers by a mean of 0.02 eV (1% of their mean size). VASP's r²SCAN, on the same structures, differed from 23 barriers by a mean of 0.005 eV (0.5% of their mean size). The test of a top's order left 13 voids' barriers unchanged, 12 of them in metallic glasses. Three more, in trial cells of nitrides, gave no comparison, as the repeat found a lower start. No larger cell was tried.", "the_host": {"cells": "3 periodic cells with no surface, chosen from four or five for a low energy and no strong Bragg peak, though so small a cell can be partly ordered or demixed. Learned potentials quenched them from the melt (NEP89, under 1 GPa, at about 100 K/ps; PET-MAD-S 1.6 at about 800 K/ps), with springs to keep hot anions from pairing. The learned PET-MAD-S 1.6 annealed each briefly and kept whichever of 380 or more local disturbances, swaps of unlike atoms among them, lowered it, and r²SCAN relaxed it to about zero stress. Such a glass can still settle further, and a deposited film can be more porous, less pure or crystalline.", "atoms_in_a_cell": {"C": 20, "N": 50, "Ti": 50}, "in_r²SCAN_without_spin": {"density_g_cm3": 4.28, "one_cell's_rough_bulk_modulus_GPa": 150, "states_at_the_Fermi_level_per_eV_and_atom": 0.25, "mean_Bader_charges_e": {"C": -0.75, "N": -1.59, "Ti": 1.89}}}, "over_the_voids": {"solution_energy_eV": {"count": 6, "mean": {"r²SCAN": -0.8, "PBEsol": -1.11, "RPBE": -0.39}, "r²SCAN's_range": [-1.94, 0.47], "r²SCAN's_standard_error": 0.36, "methods'_agreement_beyond_0.05_eV": {"on_each_member's_sign": {"agree": 5, "disagree": 1}, "on_each_pair's_order": {"agree": 14, "disagree": 0, "too_close_to_tell": 1}}}, "barrier_eV": {"count": 6, "mean": {"r²SCAN": 1.04, "PBEsol": 1.13, "RPBE": 1.01}, "r²SCAN's_range": [0.62], "r²SCAN's_standard_error": 0.19, "methods'_agreement_beyond_0.05_eV": {"on_each_member's_sign": {"agree": 6, "disagree": 0}, "on_each_pair's_order": {"agree": 12, "disagree": 2, "too_close_to_tell": 1}}}, "top_over_the_element_eV": {"count": 6, "mean": {"r²SCAN": 0.24, "RPBE": 0.61}, "r²SCAN's_range": [-0.96, 1.09], "r²SCAN's_standard_error": 0.3, "methods'_agreement_beyond_0.05_eV": {"on_each_member's_sign": {"agree": 4, "disagree": 0, "too_close_to_tell": 2}, "on_each_pair's_order": {"agree": 13, "disagree": 0, "too_close_to_tell": 2}}}}, "voids": [{"cell": 1, "barrier_eV": {"PBEsol": 1.04, "RPBE": 0.84}, "end_over_start_eV": {"PBEsol": -0.74, "RPBE": -0.78}, "log10_of_the_hop's_rate_per_s": {"100 °C": {"r²SCAN": 3.3, "PBEsol": -1.2, "RPBE": 1.6, "spread": 4.5}, "400 °C": {"r²SCAN": 7.8, "PBEsol": 5.4, "RPBE": 6.9, "spread": 2.4}}, "in_r²SCAN": {"start's_distance_from_the_void_Å": 0.3, "at_the_start": {"neighbours": {"C": {"count": 2, "shortest_Å": 2.12, "mean_Å": 2.39}, "N": {"count": 4, "shortest_Å": 2.0, "mean_Å": 2.12}, "Ti": {"count": 6, "shortest_Å": 2.77, "mean_Å": 3.02}}, "charge_e": 1.48, "volume_Å³": 9.8, "moment_μB": 1.6, "cell's_moment_μB": 1.5, "moment's_size_in_each_method_μB": {"r²SCAN": 1.6, "PBEsol": 0.7, "RPBE": 1.2}, "atoms_near": "N 1.76 -0.70 0.65; N -1.58 -0.26 1.33; C -0.49 1.04 -1.78; N -0.25 -1.83 -1.17; N 0.23 1.93 1.01; C -1.06 2.27 0.88; Ti 0.90 -0.65 -2.54; Ti -1.59 -2.26 0.30; Ti 2.02 0.97 1.69; C -1.49 1.94 -1.46; Ti 1.64 -2.45 -0.52; C -2.78 -0.57 1.12; C -1.93 2.41 -0.20; Ti -0.43 -1.15 3.01; C -0.11 0.97 -3.20; N 0.70 0.63 3.35; Ti 3.39 -0.07 -0.86"}, "host_atoms_displaced_over_1_Å_at_the_start": {}, "rise_in_the_cell's_pressure_on_insertion_GPa": 0.02, "estimated_change_at_a_relaxed_volume_eV": {"solution_energy": 0.0, "barrier": 0.0}, "at_the_top": {"neighbours": {"C": {"count": 5, "shortest_Å": 2.01, "mean_Å": 2.26}, "N": {"count": 3, "shortest_Å": 2.13, "mean_Å": 2.24}, "Ti": {"count": 5, "shortest_Å": 2.79, "mean_Å": 3.18}}, "charge_e": 1.45, "volume_Å³": 10.3, "moment_μB": 1.8, "cell's_moment_μB": 2.2, "moment's_size_in_each_method_μB": {"r²SCAN": 1.8, "PBEsol": 1.4, "RPBE": 1.6}}, "moving_most_across_the_top": "the guest", "at_the_end": {"neighbours": {"C": {"count": 4, "shortest_Å": 2.15, "mean_Å": 2.19}, "N": {"count": 3, "shortest_Å": 2.09, "mean_Å": 2.17}, "Ti": {"count": 7, "shortest_Å": 2.86, "mean_Å": 2.99}}, "charge_e": 1.32, "volume_Å³": 10.0, "moment_μB": 1.6, "cell's_moment_μB": 2.0, "moment's_size_in_each_method_μB": {"r²SCAN": 1.6, "PBEsol": 1.1, "RPBE": 1.3}}, "jump_Å": 2.57, "neighbours_left_behind": 9, "other_atoms_that_moved_over_1_Å": ["N 1.2"], "band": [[0.0, 0.0], [0.2, 0.13], [0.8, 0.67], [1.7, 0.18], [1.8, 0.04], [2.5, -0.58], [2.6, -0.77]], "other_bands'_tops_eV": ["0.67", "1.25 (unfinished)", "1.29 (unfinished)"], "moved_with_spin": true, "rise_in_the_cell's_pressure_from_start_to_top_GPa": 0.13}}, {"cell": 1, "solution_energy_eV": {"r²SCAN": -1.94, "PBEsol": -2.62, "RPBE": -1.8}, "barrier_eV": {"r²SCAN": 0.98, "PBEsol": 1.19, "RPBE": 1.11}, "top_over_the_element_eV": {"r²SCAN": -0.96, "PBEsol": -1.43, "RPBE": -0.7}, "end_over_start_eV": {"r²SCAN": 0.51, "PBEsol": 0.62, "RPBE": 0.6}, "log10_of_the_hop's_rate_per_s": {"100 °C": {"r²SCAN": -0.3, "PBEsol": -3.2, "RPBE": -2.0, "spread": 2.9}, "400 °C": {"r²SCAN": 5.8, "PBEsol": 4.2, "RPBE": 4.9, "spread": 1.6}}, "in_r²SCAN": {"start's_distance_from_the_void_Å": 1.4, "at_the_start": {"neighbours": {"C": {"count": 1, "shortest_Å": 2.02, "mean_Å": 2.02}, "N": {"count": 4, "shortest_Å": 1.94, "mean_Å": 2.0}, "Ti": {"count": 7, "shortest_Å": 2.43, "mean_Å": 2.96}}, "charge_e": 1.65, "volume_Å³": 8.3, "moment_μB": 0.0, "atoms_near": "N 0.65 -1.82 -0.05; N -0.90 -0.22 1.75; N -1.77 -0.47 -0.77; C 0.49 0.78 -1.80; N 1.20 1.58 0.61; Ti -0.17 -1.32 -2.04; Ti -0.17 1.66 2.04; Ti -0.21 -2.06 2.01; N -1.88 2.17 0.53; N 0.67 2.01 -2.21; Ti 2.43 1.63 -0.95; Ti -2.76 -0.90 1.17; Ti -2.83 1.25 -0.95; Ti 2.53 -1.86 -1.09"}, "host_atoms_displaced_over_1_Å_at_the_start": {"Ti": 1}, "rise_in_the_cell's_pressure_on_insertion_GPa": 0.63, "estimated_change_at_a_relaxed_volume_eV": {"solution_energy": -0.01, "barrier": -0.01}, "at_the_top": {"neighbours": {"C": {"count": 1, "shortest_Å": 2.0, "mean_Å": 2.0}, "N": {"count": 4, "shortest_Å": 2.03, "mean_Å": 2.06}, "Ti": {"count": 7, "shortest_Å": 2.68, "mean_Å": 2.99}}, "charge_e": 1.6, "volume_Å³": 9.3, "moment_μB": 1.4, "cell's_moment_μB": 1.6, "moment's_size_in_each_method_μB": {"r²SCAN": 1.4, "PBEsol": 0.9, "RPBE": 1.1}, "atoms_near": "C 1.31 -0.83 -1.27; N 1.15 0.49 -1.60; N -1.27 -1.59 -0.30; N -1.47 0.82 1.20; N 1.68 0.30 1.18; Ti 0.37 0.17 2.65; Ti -2.70 -0.04 -0.47; N 0.37 2.79 -0.16; N -0.39 -1.62 2.32; Ti 0.28 -2.63 -1.20; Ti 2.95 0.24 -0.39; Ti -1.11 2.63 1.27; Ti 1.46 2.38 -1.62; Ti 1.88 2.42 1.16; C -2.30 1.62 -1.84; C -1.69 1.01 -2.86; N 0.53 2.45 2.55"}, "moving_most_across_the_top": "the guest", "at_the_end": {"neighbours": {"C": {"count": 1, "shortest_Å": 2.02, "mean_Å": 2.02}, "N": {"count": 4, "shortest_Å": 2.0, "mean_Å": 2.01}, "Ti": {"count": 7, "shortest_Å": 2.71, "mean_Å": 2.9}}, "charge_e": 1.54, "volume_Å³": 9.0, "moment_μB": 1.1, "cell's_moment_μB": 1.4, "moment's_size_in_each_method_μB": {"r²SCAN": 1.1, "PBEsol": 0.0, "RPBE": 0.6}}, "jump_Å": 2.39, "neighbours_left_behind": 6, "other_atoms_that_moved_over_1_Å": ["N 1.3"], "band": [[0.0, 0.0], [0.8, 0.26], [1.1, 0.15], [1.0, 0.18], [1.6, 0.96], [2.1, 0.74], [2.4, 0.53]], "other_bands'_tops_eV": ["1.16", "1.16", "1.16", "1.16 (unfinished)", "2.16 (unfinished)"], "moved_with_spin": true, "rise_in_the_cell's_pressure_from_start_to_top_GPa": 0.24}}, {"cell": 2, "solution_energy_eV": {"PBEsol": -1.09, "RPBE": -0.21}, "end_over_start_eV": {"PBEsol": 0.81}, "log10_of_the_hop's_rate_per_s": {"100 °C": {"r²SCAN": -9.4, "PBEsol": -6.6, "RPBE": -3.6, "spread": 5.8}, "400 °C": {"r²SCAN": 0.8, "PBEsol": 2.3, "RPBE": 4.0, "spread": 3.2}}, "in_r²SCAN": {"start's_distance_from_the_void_Å": 0.6, "at_the_start": {"neighbours": {"N": {"count": 5, "shortest_Å": 2.06, "mean_Å": 2.17}, "Ti": {"count": 9, "shortest_Å": 2.54, "mean_Å": 3.12}}, "charge_e": 1.41, "volume_Å³": 10.7, "moment_μB": 1.8, "cell's_moment_μB": 1.1, "moment's_size_in_each_method_μB": {"r²SCAN": 1.8, "PBEsol": 1.1, "RPBE": 1.4}, "atoms_near": "N 1.48 1.35 -0.47; N -0.85 1.02 1.60; N 0.96 -1.12 -1.64; N -1.33 1.55 -0.84; N 1.82 -0.48 1.30; Ti 0.00 2.50 0.46; N -2.06 -1.70 0.80; Ti 2.70 -0.68 -0.44; Ti 0.73 0.45 2.69; C 1.39 2.14 -1.61; Ti -2.30 -0.25 2.16; Ti -2.90 0.30 -1.24; Ti -0.44 -1.12 -3.02; Ti 0.77 -3.06 -0.94; C -3.24 -1.13 0.31; Ti -0.64 2.11 -2.68; Ti 1.73 -2.37 1.90; N -2.17 -0.53 -2.78"}, "host_atoms_displaced_over_1_Å_at_the_start": {}, "rise_in_the_cell's_pressure_on_insertion_GPa": -0.95, "estimated_change_at_a_relaxed_volume_eV": {"solution_energy": -0.02, "barrier": 0.01}, "at_the_top": {"neighbours": {"C": {"count": 1, "shortest_Å": 2.24, "mean_Å": 2.24}, "N": {"count": 4, "shortest_Å": 1.82, "mean_Å": 2.07}, "Ti": {"count": 9, "shortest_Å": 2.46, "mean_Å": 3.18}}, "charge_e": 1.47, "volume_Å³": 10.7, "moment_μB": 1.0, "cell's_moment_μB": 1.3, "moment's_size_in_each_method_μB": {"r²SCAN": 1.0, "PBEsol": 0.5, "RPBE": 0.7}}, "moving_most_across_the_top": "the guest", "at_the_end": {"neighbours": {"C": {"count": 1, "shortest_Å": 2.14, "mean_Å": 2.14}, "N": {"count": 4, "shortest_Å": 1.87, "mean_Å": 1.97}, "Ti": {"count": 7, "shortest_Å": 2.42, "mean_Å": 2.95}}, "charge_e": 1.51, "volume_Å³": 8.9, "moment_μB": 0.6, "cell's_moment_μB": 0.7, "moment's_size_in_each_method_μB": {"r²SCAN": 0.6, "PBEsol": 0.0, "RPBE": 0.0}}, "jump_Å": 2.06, "neighbours_left_behind": 8, "other_atoms_that_moved_over_1_Å": ["Ti 1.8"], "band": [[0.0, 0.0], [0.1, 0.09], [0.2, 0.15], [0.2, 0.14], [0.1, 0.1], [0.2, 0.29], [0.7, 1.06], [1.1, 1.41], [1.6, 1.64], [2.1, 1.21]], "other_bands'_tops_eV": ["1.64", "1.83", "1.83", "2.28 (unfinished)", "2.45 (unfinished)", "2.82 (unfinished)", "3.47 (unfinished)"], "moved_with_spin": true, "rise_in_the_cell's_pressure_from_start_to_top_GPa": 1.56}}, {"cell": 2, "solution_energy_eV": {"r²SCAN": -1.62, "PBEsol": -1.87, "RPBE": -1.03}, "barrier_eV": {"r²SCAN": 1.59, "PBEsol": 1.88, "RPBE": 1.66}, "top_over_the_element_eV": {"r²SCAN": -0.03, "PBEsol": 0.01, "RPBE": 0.62}, "end_over_start_eV": {"r²SCAN": 1.54, "PBEsol": 1.7, "RPBE": 1.54}, "log10_of_the_hop's_rate_per_s": {"100 °C": {"r²SCAN": -8.6, "PBEsol": -12.5, "RPBE": -9.5, "spread": 3.9}, "400 °C": {"r²SCAN": 1.2, "PBEsol": -0.9, "RPBE": 0.7, "spread": 2.1}}, "in_r²SCAN": {"start's_distance_from_the_void_Å": 4.4, "at_the_start": {"neighbours": {"C": {"count": 1, "shortest_Å": 2.23, "mean_Å": 2.23}, "N": {"count": 5, "shortest_Å": 1.98, "mean_Å": 2.12}, "Ti": {"count": 7, "shortest_Å": 2.68, "mean_Å": 2.94}}, "charge_e": 1.54, "volume_Å³": 9.4, "moment_μB": 1.2, "cell's_moment_μB": 1.3, "moment's_size_in_each_method_μB": {"r²SCAN": 1.2, "PBEsol": 0.4, "RPBE": 0.8}}, "host_atoms_displaced_over_1_Å_at_the_start": {}, "rise_in_the_cell's_pressure_on_insertion_GPa": -0.45, "estimated_change_at_a_relaxed_volume_eV": {"solution_energy": 0.0, "barrier": 0.0}, "at_the_top": {"neighbours": {"C": {"count": 2, "shortest_Å": 2.13, "mean_Å": 2.2}, "N": {"count": 4, "shortest_Å": 2.06, "mean_Å": 2.2}, "Ti": {"count": 6, "shortest_Å": 2.6, "mean_Å": 3.07}}, "charge_e": 1.41, "volume_Å³": 10.3, "moment_μB": 2.0, "cell's_moment_μB": 2.7, "moment's_size_in_each_method_μB": {"r²SCAN": 2.0, "PBEsol": 1.3, "RPBE": 1.7}, "atoms_near": "N 1.82 -0.77 0.59; C -1.52 0.59 -1.37; N -1.19 0.86 1.56; N 1.15 1.85 -0.48; C -1.66 -0.87 -1.28; N -0.49 -1.43 -1.80; Ti 2.26 0.25 -1.24; Ti -0.19 2.16 -1.95; C -2.09 1.83 -1.01; Ti 1.12 -1.83 2.04; Ti -1.59 -0.89 2.34; C -1.04 2.16 1.87; N -0.83 -2.65 1.35; N 0.79 0.78 -3.04; N -2.73 -1.66 -0.87; Ti -0.98 -0.25 -3.32; Ti -2.94 1.75 0.86; N 0.02 -0.97 3.45; Ti 1.78 2.85 1.24"}, "moving_most_across_the_top": "the guest", "at_the_end": {"neighbours": {"C": {"count": 2, "shortest_Å": 2.18, "mean_Å": 2.28}, "N": {"count": 3, "shortest_Å": 1.96, "mean_Å": 2.0}, "Ti": {"count": 6, "shortest_Å": 2.79, "mean_Å": 3.1}}, "charge_e": 1.4, "volume_Å³": 11.6, "moment_μB": 1.9, "cell's_moment_μB": 1.7, "moment's_size_in_each_method_μB": {"r²SCAN": 1.9, "PBEsol": 1.3, "RPBE": 1.6}}, "jump_Å": 2.55, "neighbours_left_behind": 9, "other_atoms_that_moved_over_1_Å": [], "band": [[0.0, 0.0], [0.2, 0.06], [0.4, 0.12], [0.7, 0.29], [1.1, 0.8], [1.4, 1.31], [1.7, 1.56], [1.8, 1.55], [2.0, 1.52], [2.3, 1.54], [2.5, 1.5]], "other_bands'_tops_eV": ["1.56", "1.56", "2.33 (to no well)", "1.99 (unfinished)", "2.37 (unfinished)"], "moved_with_spin": true, "rise_in_the_cell's_pressure_from_start_to_top_GPa": 0.14}}, {"cell": 3, "solution_energy_eV": {"r²SCAN": -0.18, "PBEsol": -0.42, "RPBE": 0.2}, "barrier_eV": {"r²SCAN": 0.7, "PBEsol": 0.54, "RPBE": 0.59}, "top_over_the_element_eV": {"r²SCAN": 0.52, "PBEsol": 0.12, "RPBE": 0.79}, "end_over_start_eV": {"r²SCAN": -0.41, "PBEsol": -0.58, "RPBE": -0.61}, "log10_of_the_hop's_rate_per_s": {"100 °C": {"r²SCAN": 3.5, "PBEsol": 5.6, "RPBE": 4.9, "spread": 2.1}, "400 °C": {"r²SCAN": 7.9, "PBEsol": 9.1, "RPBE": 8.7, "spread": 1.2}}, "in_r²SCAN": {"start's_distance_from_the_void_Å": 0.4, "at_the_start": {"neighbours": {"C": {"count": 1, "shortest_Å": 2.06, "mean_Å": 2.06}, "N": {"count": 4, "shortest_Å": 2.06, "mean_Å": 2.09}, "Ti": {"count": 10, "shortest_Å": 2.67, "mean_Å": 3.03}}, "charge_e": 1.24, "volume_Å³": 10.4, "moment_μB": 1.2, "cell's_moment_μB": 1.7, "moment's_size_in_each_method_μB": {"r²SCAN": 1.2, "PBEsol": 0.5, "RPBE": 0.8}, "atoms_near": "N -0.14 1.87 0.86; C 1.93 0.30 -0.67; N -1.12 -1.20 -1.28; N 1.10 0.40 -1.73; N -1.15 -1.06 1.47; Ti -1.37 0.82 2.14; Ti 0.75 -1.67 -2.15; Ti -0.61 -2.75 0.26; Ti -2.79 -0.51 -0.56; Ti 1.08 2.56 -0.83; N -2.74 1.04 0.64; Ti 0.52 -1.28 2.72; Ti 2.42 -1.76 0.63; N 2.19 -0.36 2.24; Ti 2.90 1.03 0.93; N -0.65 2.74 -1.79; Ti -2.11 2.55 -0.51; N 1.05 -2.95 1.41; Ti 0.19 1.47 -3.20; N 2.23 -2.52 -1.13"}, "host_atoms_displaced_over_1_Å_at_the_start": {"N": 1}, "rise_in_the_cell's_pressure_on_insertion_GPa": -0.05, "estimated_change_at_a_relaxed_volume_eV": {"solution_energy": 0.0, "barrier": 0.0}, "at_the_top": {"neighbours": {"C": {"count": 1, "shortest_Å": 2.04, "mean_Å": 2.04}, "N": {"count": 4, "shortest_Å": 1.85, "mean_Å": 2.07}, "Ti": {"count": 10, "shortest_Å": 2.68, "mean_Å": 3.16}}, "charge_e": 1.33, "volume_Å³": 10.4, "moment_μB": 0.0}, "moving_most_across_the_top": "Ti, 3.0 Å from the guest", "at_the_end": {"neighbours": {"N": {"count": 5, "shortest_Å": 1.89, "mean_Å": 2.05}, "Ti": {"count": 8, "shortest_Å": 2.62, "mean_Å": 3.07}}, "charge_e": 1.62, "volume_Å³": 9.1, "moment_μB": 1.3, "cell's_moment_μB": 1.8, "moment's_size_in_each_method_μB": {"r²SCAN": 1.3, "PBEsol": 0.6, "RPBE": 0.9}}, "jump_Å": 2.54, "neighbours_left_behind": 10, "other_atoms_that_moved_over_1_Å": ["Ti 2.0", "N 1.3"], "band": [[0.0, 0.0], [0.3, 0.16], [0.3, 0.51], [0.4, 0.4], [0.6, 0.75], [0.8, 0.33], [0.9, 0.25], [0.9, 0.02], [1.3, 0.25], [2.1, 0.22], [2.5, -0.39]], "other_bands'_tops_eV": ["1.65", "1.68", "1.40 (unfinished)", "2.38 (unfinished)"], "moved_with_spin": true, "rise_in_the_cell's_pressure_from_start_to_top_GPa": 0.03}}, {"cell": 3, "solution_energy_eV": {"r²SCAN": 0.47, "PBEsol": 0.2, "RPBE": 0.68}, "barrier_eV": {"r²SCAN": 0.62, "RPBE": 0.62}, "top_over_the_element_eV": {"r²SCAN": 1.09, "PBEsol": 0.89, "RPBE": 1.3}, "end_over_start_eV": {"r²SCAN": 0.46, "PBEsol": 0.39, "RPBE": 0.47}, "log10_of_the_hop's_rate_per_s": {"100 °C": {"r²SCAN": 4.6, "PBEsol": 3.6, "RPBE": 4.5, "spread": 1.0}, "400 °C": {"r²SCAN": 8.5, "PBEsol": 8.0, "RPBE": 8.5, "spread": 0.5}}, "in_r²SCAN": {"start's_distance_from_the_void_Å": 0.9, "at_the_start": {"neighbours": {"C": {"count": 1, "shortest_Å": 2.59, "mean_Å": 2.59}, "N": {"count": 5, "shortest_Å": 2.03, "mean_Å": 2.12}, "Ti": {"count": 7, "shortest_Å": 2.6, "mean_Å": 2.87}}, "charge_e": 1.32, "volume_Å³": 10.3, "moment_μB": 1.6, "cell's_moment_μB": 1.5, "moment's_size_in_each_method_μB": {"r²SCAN": 1.6, "PBEsol": 0.6, "RPBE": 1.1}}, "host_atoms_displaced_over_1_Å_at_the_start": {}, "rise_in_the_cell's_pressure_on_insertion_GPa": 0.88, "estimated_change_at_a_relaxed_volume_eV": {"solution_energy": -0.02, "barrier": -0.01}, "at_the_top": {"neighbours": {"C": {"count": 1, "shortest_Å": 2.65, "mean_Å": 2.65}, "N": {"count": 4, "shortest_Å": 2.01, "mean_Å": 2.1}, "Ti": {"count": 8, "shortest_Å": 2.57, "mean_Å": 2.96}}, "charge_e": 1.2, "volume_Å³": 11.0, "moment_μB": 1.7, "cell's_moment_μB": 1.8, "moment's_size_in_each_method_μB": {"r²SCAN": 1.7, "PBEsol": 1.0, "RPBE": 1.3}, "atoms_near": "N -1.93 -0.51 -0.22; N 0.53 -2.01 -0.04; N -0.02 1.13 -1.82; N 2.06 0.17 0.62; Ti 1.89 1.37 -1.07; Ti 1.19 -1.25 1.93; C -2.46 -0.16 0.96; N -1.99 1.00 1.53; Ti -1.81 0.31 -2.02; Ti -1.52 -2.24 0.77; Ti 2.51 -1.32 -0.71; N 1.14 2.81 0.10; N -0.87 -1.38 -2.66; Ti 1.80 1.75 1.90; C 1.14 -2.85 -1.00; N 0.87 0.19 3.24; Ti 0.68 -0.37 -3.31; N 2.47 -0.30 -2.34; Ti -1.01 1.19 3.16"}, "moving_most_across_the_top": "the guest", "at_the_end": {"neighbours": {"N": {"count": 5, "shortest_Å": 1.97, "mean_Å": 2.1}, "Ti": {"count": 7, "shortest_Å": 2.53, "mean_Å": 2.82}}, "charge_e": 1.28, "volume_Å³": 10.3, "moment_μB": 1.4, "cell's_moment_μB": 2.4, "moment's_size_in_each_method_μB": {"r²SCAN": 1.5, "PBEsol": 0.6, "RPBE": 1.0}}, "jump_Å": 2.04, "neighbours_left_behind": 9, "other_atoms_that_moved_over_1_Å": [], "band": [[0.0, 0.0], [0.4, 0.12], [0.9, 0.2], [1.4, 0.57], [1.7, 0.62], [1.9, 0.57], [2.0, 0.47]], "other_bands'_tops_eV": ["0.66", "1.66 (unfinished)", "1.79 (unfinished)", "0.88 (unfinished)"], "moved_with_spin": true, "rise_in_the_cell's_pressure_from_start_to_top_GPa": 0.11}}], "run_times": ["a search for paths on the learned potential PET-MAD-S 1.6 (121 atoms): 6,300 s on 16 vCPUs (AMD EPYC).", "r²SCAN relaxations and elastic bands in our DFT code, for a guest in a void, 21 runs (121 atoms): 60 to 332 s each on one H100.", "searches for saddles and their ends with a learned potential, and not DFT, 9 runs (121 atoms): 73 to 207 s each on one shared H100.", "searches for lower electronic states, and single points in r²SCAN, PBEsol and RPBE, in our DFT code, 6 runs (121 atoms): 66 to 108 s each on one H100.", "a search for paths on the learned potential PET-MAD-S 1.6, 4 runs (121 atoms): 1,517 to 3,820 s each on 4 vCPUs (AMD EPYC, Intel Xeon).", "r²SCAN relaxation of an element's crystal in our DFT code (1 atoms): 10 s on 8 vCPUs (AMD EPYC).", "PBEsol relaxation of an element's crystal in our DFT code (1 atoms): 8 s on 8 vCPUs (AMD EPYC).", "RPBE relaxation of an element's crystal in our DFT code (1 atoms): 8 s on 8 vCPUs (AMD EPYC).", "searches for lower electronic states, and single points in r²SCAN, PBEsol and RPBE, in our DFT code, 3 runs (120 atoms): 31 to 37 s each on one H200."]}